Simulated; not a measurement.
{"formula": "CsK2RuCl8", "space_group": "P2/m", "property": "relaxed structure and formation energy", "method": {"name": "r²SCAN+rVV10", "program": "dft"}, "notes": ["A learned potential took the relaxation's first steps, and DFT finished it. No distortion of lower symmetry was looked for, except any that an order of spins or orbitals brings, so the crystal may be unstable against one.", "The hull is built from a list of measured and predicted phases of these elements, in the same method. Most of those were relaxed by a learned potential and then loosely by DFT, which in a few left the potential's cell as it was.", "In our tests the cohesive energies of 22 transition metals missed by 0.4 eV per atom on average, and a compound carries its elements' errors in proportion.", "The states at the Fermi level are averaged over about 0.1 eV.", "A label such as Cl1 counts that element's sites, in the structure's order.", "The formation energy is relative to bcc Cs, bcc K, hcp Ru and Cl₂ molecules.", "Our list of phases has no other structure of this formula, so none was compared.", "Without a U, r²SCAN+rVV10 can turn an insulating oxide or halide with moments into a metal.", "The calculation leaves out spin–orbit coupling, which is strong on Ru, and can change or remove the moments, and with them the order and any gap.", "r²SCAN+rVV10 can give a metal moments that are too large, or that the real one lacks, and can choose the wrong order."], "caution": "Some of these results are doubtful; see the notes after them.", "structure": {"cell": {"a": 5.591, "b": 6.661, "c": 9.048, "beta": 107.14}, "sites": [["Cs", "1a", 0, 0, 0], ["K", "2n", 0.3475, 0.5, 0.6876], ["Ru", "1c", 0, 0, 0.5], ["Cl", "2m", 0.3501, 0, 0.7219], ["Cl", "2n", 0.2462, 0.5, 0.002], ["Cl", "4o", 0.1717, 0.2469, 0.3798]], "relaxed_in": "r²SCAN+rVV10", "before_relaxation": {"source": "a calculated one from the Alexandria database", "space_group": "P2/m", "cell": {"a": 5.831, "b": 6.846, "c": 9.43, "beta": 107.07}, "sites": [["Cs", "1a", 0, 0, 0], ["K", "2n", 0.3393, 0.5, 0.6937], ["Ru", "1c", 0, 0, 0.5], ["Cl", "2m", 0.3348, 0, 0.7132], ["Cl", "2n", 0.2477, 0.5, 0.0039], ["Cl", "4o", 0.1723, 0.2429, 0.388]]}}, "values": {"formation_energy_eV_per_atom": -1.54, "energy_above_hull_meV_per_atom": 50, "cohesive_energy_eV_per_atom": 3.19, "band_gap_eV": 0.0, "states_at_fermi_level_per_eV_per_atom": 0.16, "unenhanced_sommerfeld_coefficient_mJ_per_K2_per_mol_of_atoms": 0.37, "density_g_per_cm3": 3.07, "volume_Å3_per_atom": 26.83, "magnetic_order": "ferrimagnetic", "kind_of_order_is_decided_in_this_method": false, "net_moment_μB_per_formula_unit": 0.07, "dimensions_of_bonding": 3, "is_polar": false, "nearest_neighbours_Å": {"Ru–Cl": 2.33, "Cl–Cl": 2.74, "K–Cl": 3.05, "Cs–Cl": 3.6}, "neighbours": {"Cs": "12 Cl at 3.60 to 3.76 Å [distorted CsCl₁₂ icosahedron]", "K": "10 Cl at 3.05 to 3.38 Å", "Ru": "6 Cl (4 at 2.33 and 2 at 2.35 Å) [RuCl₆ octahedron]", "Cl1": "1 Ru at 2.35 Å, 2 K at 3.34 Å and 2 Cs at 3.61 and 3.76 Å", "Cl2": "1 Cl at 2.74 Å, 2 K at 3.05 and 3.06 Å and 2 Cs at 3.60 Å", "Cl3": "1 Ru at 2.33 Å, 3 K (1 at 3.15, 1 at 3.26 and 1 at 3.38 Å) and 1 Cs at 3.67 Å"}, "shortest_distances_of_other_pairs_Å": {"K–Ru": 3.98}, "lowest_mixture_of_other_formulas": [{"formula": "Cs2RuCl6", "space_group": "Fm-3m", "share_of_atoms": 0.375, "formation_energy_eV_per_atom": -1.617, "structure_is_by_analogy": true}, {"formula": "K2RuCl6", "space_group": "I4/mmm", "share_of_atoms": 0.375, "formation_energy_eV_per_atom": -1.542, "structure_is_from": "the Materials Project"}, {"formula": "KCl3", "space_group": "Pnma", "share_of_atoms": 0.167, "formation_energy_eV_per_atom": -1.281, "structure_is_from": "our own calculations"}, {"formula": "KCl", "space_group": "Fm-3m", "share_of_atoms": 0.083, "formation_energy_eV_per_atom": -2.288, "structure_is_from": "the Materials Project"}], "energy_above_that_mixture_meV_per_atom": 50}, "notes_on_the_results": {"notes": ["Another order lies about as low in the rougher runs, and the net moment is small, so the kind of order isn't decided."], "on_the_method": {"known_error": "On compounds with a large volume per atom in our tests, it missed measured formation enthalpies by 0.06 eV per atom and volumes by 1.7% on average. Its competing phases and elements may have used any of our builds. Put on one zero, their energies agreed within 0.13 meV per atom in nine of ten, but about one magnetic run in fifty ended in another state."}}, "run_times": {"relaxation_and_ground_state": ["The learned potential PET-MAD, first guess at the structure, which DFT may not use (12 atoms): 15 s on 4 vCPUs (Intel Xeon).", "r²SCAN+rVV10 single point, 2 runs (12 atoms): 20 s (90 k-points, light settings) and 53 s (36 k-points, spin-polarised) on 4 vCPUs (Intel Xeon).", "r²SCAN+rVV10 single point, 15 runs (spin-polarised): from 12 s (12 atoms, 90 k-points, light settings) to 85 s (24 atoms, 168 k-points) on 16 vCPUs, summing to 6.7 min.", "r²SCAN+rVV10 relaxation, 2 runs (spin-polarised, 5 steps): 30 s (12 atoms, 120 k-points) and 35 s (24 atoms, 36 k-points) on 16 vCPUs (Intel Xeon).", "r²SCAN+rVV10 single point with band energies (24 atoms, 168 k-points, bands at 129 k-points, spin-polarised): 2.5 min on 16 vCPUs (Intel Xeon).", "Together these used 2.8 vCPU-hours."]}}